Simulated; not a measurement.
{"formula": "NbW5", "space_group": "Cmmm", "property": "electric field gradients and quadrupole couplings", "method": {"name": "r²SCAN", "program": "dft", "known_error": "In our tests on 74 crystals, 83 quadrupole couplings of various elements lay typically 10% from the measured ones, and within 25% four times in five, though small ones can be far off."}, "notes": ["Spin–orbit coupling is left out, which can move the gradients at and beside W. In our tests it moved some heavy elements' by next to nothing, and Bi's in Bi₂Se₃ by over half."], "caution": "Some of these results are doubtful; see the notes after them.", "values": {"sites": null}, "structure": {"cell": {"a": 4.51, "b": 13.528, "c": 3.183}, "sites": [["Nb", "2a", 0, 0, 0], ["W", "2c", 0.5, 0, 0.5], ["W", "4i", 0, 0.3327, 0], ["W", "4j", 0, 0.1688, 0.5]], "relaxed_in": "r²SCAN", "starting_structure": "a calculated one from the Open Quantum Materials Database"}, "ground_state": {"method": "r²SCAN", "program": "dft", "energy_above_hull_meV_per_atom": 9, "magnetic_order": "none"}, "notes_on_the_results": {"notes": ["The gradients are for atoms at rest. Vzz is the tensor's principal value of largest size, in 10²¹ V/m², and η its asymmetry. C_Q is the size of eQVzz/h, for ⁹³Nb, which has spin 9/2 and Q = −320 mb (Stone, IAEA, INDC(NDS)-0833, 2021). A site's number counts its element's sites in the structure's order. None is given as a value, since a gradient at Nb didn't settle.", "The gradient at Nb didn't settle, since its Vzz of about −0.91 changes by 0.24 on a coarser mesh of k-points.", "Vzz at other sites: W1 +8.25, W2 +2.73, W3 +3.09 (with η = 0.94, so of unsure sign).", "At another element's site that isn't called unsure, a coarser mesh of k-points may change the gradient by up to a quarter, or by 0.04 × 10²¹ V/m² where it is small.", "The remaining notes are on the crystal's structure and ground state.", "The crystal lies 9 meV per atom above another structure of this formula, one from Alexandria in space group Cmmm too but with its atoms arranged differently."]}, "run_times": {"this_property": ["r²SCAN single point with electric field gradients (6 atoms, 3,888 k-points): 14 s on 16 vCPUs (AMD EPYC).", "r²SCAN single point with electric field gradients (6 atoms, 1,920 k-points): 25 s on 4 vCPUs (AMD EPYC).", "Together these used 5.4 vCPU-minutes."]}}